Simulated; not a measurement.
{"formula": "Ag3SeO3F3", "space_group": "R3", "property": "electronic permittivity and Born charges", "method": {"name": "HSE06 perturbation theory, with the ions held, on the structure from r²SCAN", "program": "dft", "known_error": "In our tests of HSE06 on 19 crystals without moments, the electronic permittivity was typically 2% from the measured one, and at worst 35% too low."}, "notes": ["HSE06, or a U, can also open a gap in a crystal that is really a metal, and an insulator's response then doesn't apply to it.", "The indices and the reflectance, at normal incidence, hold well below the gap and above the vibrations, and the polarisability is by Clausius and Mossotti's relation. A single permittivity is a mean over directions, and the single index and the reflectance follow from the mean electronic permittivity. The principal indices are listed lowest first, and the birefringence is their spread.", "Tensors have x along a and y in the plane of a and b, and a Born tensor is that of the atom at its site's listed position, with a row for each direction of the field. An element's sites are numbered in the structure's order.", "The structure's stability wasn't tested in HSE06.", "The remaining notes are on the crystal's structure and ground state.", "r²SCAN puts Cu's and Ag's filled d levels too high, so such a compound's gap is typically 0.8 to 1.5 eV too narrow, and can close."], "caution": "Some of these results are doubtful; see the notes after them.", "values": {"electronic_permittivity": 4.58, "refractive_index": 2.14, "principal_refractive_indices": [2.089, 2.167, 2.167], "birefringence": 0.077, "reflectance_below_the_gap": 0.132, "electronic_polarisability_Å3_per_formula_unit": 17.2, "electronic_permittivity_tensor": [[4.69, 0, 0], [0, 4.69, 0], [0, 0, 4.37]], "born_charges_e": [{"site": "Ag1", "mean": 1.39, "tensor": [[1.48, 0, 0], [0, 1.48, 0], [0, 0, 1.21]]}, {"site": "Ag2", "mean": 1.3, "tensor": [[1.29, 0.19, 0], [-0.19, 1.29, 0], [0, 0, 1.33]]}, {"site": "Ag3", "mean": 1.39, "tensor": [[1.46, 0.02, 0], [-0.02, 1.46, 0], [0, 0, 1.24]]}, {"site": "Se", "mean": 4.36, "tensor": [[4.16, 0.09, 0], [-0.09, 4.16, 0], [0, 0, 4.74]]}, {"site": "O", "mean": -1.45, "tensor": [[-1.46, 0.26, 0.18], [0.4, -1.72, -0.13], [0.18, -0.03, -1.16]]}, {"site": "F", "mean": -1.37, "tensor": [[-1.47, -0.1, -0.5], [-0.05, -0.94, 0.03], [-0.77, 0.07, -1.68]]}]}, "structure": {"cell": {"a": 5.77, "c": 13.779}, "sites": [["Ag", "3a", 0, 0, 0], ["Ag", "3a", 0, 0, 0.2228], ["Ag", "3a", 0, 0, 0.4752], ["Se", "3a", 0, 0, 0.746], ["O", "9b", 0.0413, 0.2844, 0.7965], ["F", "9b", 0.1019, 0.7067, 0.3092]], "relaxed_in": "r²SCAN", "starting_structure": "a calculated one from the Open Quantum Materials Database"}, "ground_state": {"method": "r²SCAN", "program": "dft", "energy_above_hull_meV_per_atom": 86, "magnetic_order": "none"}, "notes_on_the_results": {"notes": ["The crystal has no gap in r²SCAN, and a separate run found one of 1.02 eV in HSE06.", "Where the gap without exact exchange is narrow or closed, as it is here, HSE06's electronic permittivity can be far off."]}, "run_times": {"this_property": ["HSE06 single point (10 atoms, 4×4×4 k-mesh): 16 s on 16 vCPUs (Intel Xeon).", "HSE06 DFPT permittivity and Born charges with their ground state (10 atoms, 4×4×4 k-mesh, further k-points of its own for the field's response): 3.7 min on 16 vCPUs (Intel Xeon).", "Together these used 64 vCPU-minutes."]}}